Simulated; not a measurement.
{"formula": "BaGd2ZnO5", "space_group": "Pnma", "property": "the electronic and static permittivities, Born charges and optical vibrations at Γ", "method": {"name": "the dielectric response, starting from the crystal as relaxed in BLYP", "program": "our DFT code", "run_in": "BLYP", "as_run": ["Our DFT code calculated the response to a field and the vibrations at Γ by perturbation theory in BLYP, for the relaxed crystal, in its magnetic order."], "by_quantity": ["birefringence: BLYP, of the electrons alone, at long wavelengths; in size", "refractive index: BLYP, of the electrons alone, at long wavelengths"], "in_general": "Perturbation theory gives the electronic permittivity and, except in most magnets, the Born charges. Where it can't take the ground state's functional, another stands in. Harmonic vibrations give the ions' part. Against measurements, r²SCAN's electronic permittivity was typically 5% off (HSE06's 2%), at worst 31% high or 66% low, and the top frequency 3%. Across 120 crystals, r²SCAN's static permittivity was typically 4% off below 20, and 21% above. Our DFT code gives the electrons' response and force constants. A repeat uses VASP. Our own scripts take slopes where runs give only forces or Berry phases, impose symmetry and sum rules, find the modes, and apply Gonze and Lee's formulas."}, "notes": ["Our DFT code calculated the response to a field and the vibrations at Γ by perturbation theory in BLYP, for the relaxed crystal, in its magnetic order."], "values": {"electronic_permittivity": 4.67, "static_permittivity": 30.4, "refractive_index": 2.161, "birefringence": 0.032, "lowest_optical_vibration_at_Γ_in_cm⁻¹": 24, "highest_vibration_at_Γ_without_the_longitudinal_shift_in_cm⁻¹": 543, "highest_vibration_at_Γ_with_the_longitudinal_shift_in_cm⁻¹": 545}, "structure": {"cell": {"a": 12.709, "b": 5.874, "c": 7.323}, "sites": [["Ba", "4c", 0.1019, 0.25, 0.0769], ["Gd", "4c", 0.2081, 0.25, 0.615], ["Gd", "4c", 0.4259, 0.25, 0.8963], ["Zn", "4c", 0.3522, 0.25, 0.3071], ["O", "4c", 0.4021, 0.25, 0.5678], ["O", "8d", 0.0668, 0.5034, 0.6623], ["O", "8d", 0.2244, 0.0026, 0.352]], "relaxed_in": "BLYP", "starting_structure": "a measured one from the Crystallography Open Database"}, "notes_on_the_results": {"notes": ["Electronic permittivity ε∞, with the ions held: 4.73 along a, 4.69 along b and 4.59 along c, with a mean of 4.67. Well below the gap and above the vibrations, the mean gives a refractive index of 2.161, and the birefringence is 0.032.", "Born charges in e, as means over directions, with their range over an element's sites: Ba +2.79, Gd +3.83 to +3.95, Zn +2.17, O −2.58 to −2.52.", "Static permittivity, with the ions free and the cell held: 28.0 along a, 36.6 along b and 26.5 along c, with a mean of 30.4. Of the 25.7 that the ions add to the mean, 3.70 comes from the vibration at 167 cm⁻¹ (kinetic energy 89% O), 3.05 from that at 62 cm⁻¹ (71% O and 21% Ba) and 2.55 from that at 229 cm⁻¹ (66% O, 19% Gd and 14% Zn). The lowest vibration that adds 0.1 or more is at 54 cm⁻¹ (67% Ba and 27% Gd), and adds 0.96. The polar vibrations' mean frequency, weighted by what each adds and taken over inverse squares, is 105 cm⁻¹.", "Optical vibrations at Γ, without the longitudinal shift, run from 24 to 543 cm⁻¹, and number 105. The lowest one's kinetic energy is 49% Gd and 32% O, and the highest one's 99% O. With the field that a long polar wave brings, the highest frequency in any direction is 545 cm⁻¹."]}, "run_times": {"this_calculation": ["Our DFT code, BLYP DFPT Γ-point phonons, permittivity and Born charges with their ground state (36 atoms, 36 k-points, 144-point k-mesh for the field's response in a reduced basis, spin-polarised): 30 min on 32 vCPUs (AMD EPYC)."]}}